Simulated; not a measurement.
{"formula": "Ba2ScO3F", "space_group": "I4mm", "property": "point defect", "of": {"defect": "interstitial H"}, "method": {"name": "r²SCAN supercell at one k-point, searched from several starting structures in PBEsol, relaxed in VASP, given its energies by single points in our DFT code, corrected for its size, and set against HSE06's band edges", "program": "VASP 6.6.1 for the supercells' structures, with our DFT code for their energies, our DFT code for the band edges and the permittivity, and pydefect 0.10.1 for the correction", "known_error": "Hydrogen's levels were 0.07 eV from measured ones on average in eight semiconductors, though in wide gaps it came out deep where a shallow state is also seen; formation energies were 0.5 eV off for Schottky and Frenkel pairs, nearly all in halides, and a like calculation of neutral oxygen vacancies was 0.8 eV off. All those tests but the oxygen vacancies' had VASP's energies for the supercells, and not our DFT code's. The cells weren't relaxed again in our DFT code, which would usually change the energies only slightly."}, "notes": ["Charges from +1 to −1 were calculated, in a supercell of 63 atoms whose images lie 11.1 Å apart. There, at one mean-value k-point, away from Γ, VASP relaxed eleven defect structures with PBEsol, and then, with r²SCAN, the best at each charge that the defect held. A relaxation stops, often at its first step in the second functional, once it is predicted to gain under 4 meV more in the first or 8 meV in the second, and that gain is counted. One that runs out of steps may have up to 50 meV left. The size correction (after Kumagai and Oba) uses a static permittivity of 12 to 21 by axis.", "The remaining notes are on the crystal's structure and ground state.", "The gap in r²SCAN is typically 20 to 30% too narrow, by our tests."], "caution": "Some of these results are doubtful; see the notes after them.", "values": {"host_band_gap_eV": 5.04, "stable_charges": [1, -1], "transition_levels": [{"charges": "+1/-1", "above_valence_band_eV": 2.92, "below_conduction_band_eV": 2.12}], "formation_energy_with_fermi_level_at_valence_band_top_eV": {"+1": -1.19, "-1": 4.66}, "formation_energy_with_fermi_level_in_mid_gap_eV": 1.33, "growth_for_these_energies": {"favours_the_defect": "most", "chemical_potentials_from_elements_at_0_K_eV": {"H": -0.71}, "in_equilibrium_with": ["H₂ gas at 1000 K and 1 bar"]}}, "structure": {"cell": {"a": 4.148, "c": 13.523}, "sites": [["Ba", "2a", 0, 0, 0], ["Ba", "2a", 0, 0, 0.275], ["Sc", "2a", 0, 0, 0.6258], ["O", "2a", 0, 0, 0.4764], ["O", "4b", 0, 0.5, 0.1447], ["F", "2a", 0, 0, 0.8036]], "relaxed_in": "r²SCAN", "starting_structure": "a calculated one from the Materials Project"}, "ground_state": {"method": "r²SCAN", "program": "our DFT code", "energy_above_hull_meV_per_atom": 0, "magnetic_order": "none"}, "notes_on_the_results": {"notes": ["Aligned by the mean electrostatic potential, HSE06's valence-band top lies 0.72 eV below r²SCAN's, and its conduction-band bottom 0.35 eV above r²SCAN's, whose gap is 3.97 eV with the supercell's settings. Unless it is said below, a deep level stays put while those edges move, so its depth changes by that edge's shift.", "The formation energies and levels are from single points in our DFT code with r²SCAN, at the same k-point, on the structures that VASP relaxed: the perfect cell's and the defect's at charges of +1, 0 and −1, and also as the trapped electron distorts it. The elements' energies are our DFT code's too, as the chemical potentials are. The structures, the spins and the orbitals that decide which states count are VASP's. So are r²SCAN's own gap and band edges above.", "The level (+1/−1) takes more than one electron at once (negative U), and there the charge 0 lies 1.20 eV higher with its electron self-trapped (and its self-interaction taken out).", "At a charge of +1, it has 1 O at 0.97 Å. At a charge of −1, it has 1 Sc at 2.29 Å, 1 F at 2.64 Å, 5 Ba at 2.72 to 3.21 Å and 1 O at 2.75 Å, and one F atom has moved 2.3 Å away from it.", "These further numbers aren't settled. The distortion that traps the electron costs 2.70 eV, so that its light would peak at 1.42 eV.", "With the Fermi level at the valence-band top, the formation energy is 2.94 eV at a charge of 0. By these runs that charge is never stable.", "H₂ is taken as no richer than at 1000 K and 1 bar, and all else is at 0 K. Steam and hydrogen's other gaseous compounds are counted only as solids at 0 K, so in a crystal that hydrogen reduces easily the true formation energy is higher. With the Fermi level less than 1.19 eV above the valence-band top, or less than 0.38 eV below the conduction-band bottom, its energy is below zero, so it would form until it had pushed the Fermi level back.", "Only its likeliest places were calculated, so a lower one may have been missed. At a charge of −1 it has pushed one F so far that it may have taken that atom's site, and left that atom as the interstitial. The two may then cost less apart. Only the nearest neighbours are listed, so longer bonds may be left out. HSE06 often makes so wide a gap too narrow, by a few tenths of an eV or, in the widest, by over 2 eV, so levels may lie further from one edge or both than is given, and one just inside the true gap may be missed. The edges' error also passes into the formation energies of charged states, and of those with a shallow or localised carrier.", "Another form of this crystal is 4 meV per atom lower, so this one may be unstable to a distortion that this supercell can't hold."]}, "run_times": {"this_property": ["Our DFT code, r²SCAN single point (7 atoms, 72 k-points): 5 s on 4 vCPUs (Intel Xeon).", "Our DFT code, HSE06 single point with band energies (7 atoms, 75 k-points, bands at 2 k-points): 17 s on 16 vCPUs (Intel Xeon).", "Our DFT code, r²SCAN single point with band energies (7 atoms, 147 k-points, bands at 4 k-points): 5 s on 4 vCPUs (Intel Xeon).", "Our DFT code, r²SCAN DFPT Γ-point phonons, permittivity and Born charges with their ground state (7 atoms, 72 k-points, further k-points of its own for the field's response): 31 s on 4 vCPUs (AMD EPYC).", "pydefect, finite-size charge corrections, 17 runs: 1 to 4 s each on 4 vCPUs (AMD EPYC), summing to 43 s.", "Our DFT code, r²SCAN single point, 5 runs (1 k-point): from 17 s (64 atoms, charged cell) to 49 s (63 atoms) on 4 vCPUs (Intel Xeon), summing to 2.3 min.", "Our DFT code, r²SCAN single point with band energies (7 atoms, 147 k-points, bands at 19 k-points): 9 s on 4 vCPUs (Intel Xeon).", "Its runs, timed or not, include those on the perfect crystal, and any on an element, but not those behind its hull of competing phases."]}}